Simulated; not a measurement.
{"formula": "SrZn(CO3)2", "space_group": "R-3", "property": "spin–orbit splittings at the band edges", "method": {"name": "r²SCAN with spin–orbit coupling", "program": "dft", "known_error": "In our tests on 11 semiconductors with no atom heavier than tellurium, r²SCAN's split-off energies were typically 5% under the measured ones (in Carrier and Wei, arXiv:cond-mat/0403409), while its gaps are usually too narrow, and its spin splittings have had only one test against measurement (Sakano et al., arXiv:1205.3005)."}, "notes": ["The bands, and so the gap, were made self-consistent with spin–orbit coupling, with no atom moved.", "The crystal has an inversion, which with time reversal keeps every level twofold, so no band's spins are split.", "Coordinates of k are in the reciprocal axes of the conventional cell.", "The remaining notes are on the crystal's structure and ground state.", "The gap in r²SCAN is typically 20 to 30% too narrow, by our tests."], "values": {"r²SCAN_gap_without_the_coupling_eV": 4.72, "r²SCAN_gap_with_the_coupling_eV": 4.72, "valence_top_at": "zone-boundary point k = (0.5, 0, 0.5)", "conduction_bottom_at": "zone-boundary point k = (0, 0, 1.5)", "valence_spin_splitting_meV": 0, "valence_spin_splitting_coefficient_α_eV_Å": 0, "conduction_spin_splitting_meV": 0, "conduction_spin_splitting_coefficient_α_eV_Å": 0}, "structure": {"cell": {"a": 4.907, "c": 16.633}, "sites": [["Sr", "3a", 0, 0, 0], ["Zn", "3b", 0, 0, 0.5], ["C", "6c", 0, 0, 0.239], ["O", "18f", 0.0503, 0.2836, 0.241]], "relaxed_in": "r²SCAN", "starting_structure": "a calculated one, made by putting other elements into a structure from the Materials Project or the Crystallography Open Database and relaxing it with the learned potential PET-OMat"}, "ground_state": {"method": "r²SCAN", "program": "dft", "energy_above_hull_meV_per_atom": 23, "magnetic_order": "none"}, "notes_on_the_results": {"notes": ["Without the coupling, neither edge is a threefold level that lies clear of the other bands, so no split-off energy is given."]}, "run_times": {"this_property": ["r²SCAN+SOC single point with band energies (10 atoms, 81 k-points, with a search for the band edges over many further k-points): 11 s on 16 vCPUs (AMD EPYC)."]}}